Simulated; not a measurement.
{"formula": "CsGaNpBr6", "space_group": "P312", "property": "relaxed structure and formation energy", "method": {"name": "r²SCAN+U (U = 1 eV on Np)", "program": "dft", "known_error": "On 18 oxides and halides of Np and Pu in our tests, each left out of the fit of its elements' energies, it missed measured formation enthalpies by 0.04 eV per atom on average, but, partly against estimated enthalpies, it put some halides 0.05 to 0.27 too low."}, "notes": ["A learned potential took the relaxation's first steps, and DFT finished it. No distortion of lower symmetry was looked for, except any that an order of spins or orbitals brings, so the crystal may be unstable against one.", "The values with spin–orbit coupling rest on a further run, with no atom moved and the spins started along c. All the others leave it out.", "The hull is built from a list of measured and predicted phases of these elements, in the same method. Most of those were relaxed by a learned potential and then loosely by DFT, which in a few left the potential's cell as it was.", "The energies of the metals with a U, and of O₂, F₂ and Cl₂, each have a shift that is fitted to measured formation enthalpies.", "In our tests on halides, partly against estimated enthalpies, the method favoured trivalent Np too much, by up to 0.25 eV per atom, which bears on the energy above the hull.", "Our list of phases has no other structure of this formula, so none was compared.", "The moments on neptunium are the spins alone, without the orbital moment, which opposes the spin and is usually as large or larger. The real moments on neptunium, and their order, may be quite different, or they may vanish.", "Neptunium has no stable isotope, so this crystal is radioactive.", "The formation energy isn't corrected for spin–orbit coupling.", "In our tests on NpO₂ and PuO₂, the gap in r²SCAN+U was 0.9 to 1.4 eV too narrow (against the measured gaps in McCleskey et al., J. Appl. Phys. 113, 013515, 2013).", "r²SCAN+U can choose the wrong magnetic order, or give one to a crystal that really has none."], "caution": "Some of these results are doubtful; see the notes after them.", "values": {"formation_energy_eV_per_atom": -1.509, "energy_above_hull_meV_per_atom": 170, "band_gap_eV": 1.29, "gap_is_direct": false, "least_direct_gap_eV": 1.31, "density_g_per_cm3": 3.83, "volume_Å3_per_atom": 44.33, "magnetic_order": "ferromagnetic", "kind_of_order_is_decided_in_this_method": false, "net_moment_μB_per_formula_unit": 3.0, "band_gap_with_spin_orbit_eV": 1.23, "dimensions_of_bonding": 3, "is_polar": false, "nearest_neighbours_Å": {"Np–Br": 2.78, "Ga–Br": 3.08, "Cs–Br": 3.65}, "neighbours": {"Cs": "6 Br at 3.65 Å [CsBr₆ octahedron, angles 86 to 98°]", "Ga": "6 Br at 3.08 Å [GaBr₆ octahedron, angles 75 to 96°]", "Np": "6 Br at 2.78 Å [NpBr₆ octahedron, angles 85 to 94°]", "Br": "1 Np at 2.78 Å, 1 Ga at 3.08 Å and 1 Cs at 3.65 Å"}, "lowest_mixture_of_other_formulas": [{"formula": "CsGaBr3", "space_group": "P2_1/c", "share_of_atoms": 0.556, "formation_energy_eV_per_atom": -1.442, "structure_is_by_analogy": true}, {"formula": "NpBr3", "space_group": "P6_3/m", "share_of_atoms": 0.444, "formation_energy_eV_per_atom": -1.975, "structure_is_from": "the Materials Project"}], "energy_above_that_mixture_meV_per_atom": 170}, "structure": {"cell": {"a": 7.759, "c": 7.652}, "sites": [["Cs", "1a", 0, 0, 0], ["Ga", "1d", "1/3", "2/3", 0.5], ["Np", "1f", "2/3", "1/3", 0.5], ["Br", "6l", 0.3855, 0.0289, 0.7083]], "relaxed_in": "r²SCAN+U (U = 1 eV on Np)", "before_relaxation": {"source": "a calculated one from the Alexandria database", "space_group": "P312", "cell": {"a": 7.826, "c": 7.674}, "sites": [["Cs", "1a", 0, 0, 0], ["Ga", "1d", "1/3", "2/3", 0.5], ["Np", "1f", "2/3", "1/3", 0.5], ["Br", "6l", 0.3898, 0.0288, 0.7084]]}}, "notes_on_the_results": {"notes": ["Through its 6 Br, Ga shares edges with 3 Np. Through its 6 Br, Np shares edges with 3 Ga. That count leaves out Cs.", "The formation energy is relative to bcc Cs, α-Ga, Np's fitted energy and solid Br₂.", "The magnetic order is undecided, since the lowest states are too close to rank with confidence. The spins lie 7.7 Å or more apart and hardly couple, so they would be paramagnetic at all but the lowest temperatures.", "The gap depends on the order: in r²SCAN+U and on the same k-points, another state, with opposed spins and no net moment, has a gap that is 0.07 eV wider.", "Occupations of the f shells' natural orbitals, out of 1 for each spin, with U = 1 eV on Np: Np, majority 1.00 × 3, 0.17 × 2, 0.15, 0.00 and minority 0.09 × 3, 0.03, 0.02 × 2, 0.00. These 5f orbitals are found without spin–orbit coupling, which would mix them, so the real states are combinations of them.", "The electrons with a U may settle in several states, and this is the lowest that a search found in this cell.", "The band gap is indirect, from A to a point near k = (0.67, −0.33, 0.05). Both edges of the gap belong to the majority spin. The least direct gap within one spin lies at A. Here k is in the reciprocal axes of the conventional cell."]}, "run_times": {"relaxation_and_ground_state": ["The learned potential PET-OMat, first guess at the structure, which DFT may not use (9 atoms): 8 s on 4 vCPUs (Intel Xeon).", "r²SCAN+U single point, 8 runs (spin-polarised): from 23 s (9 atoms, 24 k-points, light settings) to 70 s (18 atoms, 12 k-points, light settings) on 4 vCPUs (Intel Xeon), summing to 5.8 min.", "r²SCAN+U search for the lowest filling of the orbitals, 2 runs (9 atoms, 2×2×2 k-mesh, spin-polarised, light settings): 21 s each on 4 vCPUs (Intel Xeon).", "r²SCAN+U relaxation (9 atoms, 3×3×3 k-mesh, spin-polarised, 8 steps): 4.7 min on 4 vCPUs (Intel Xeon).", "r²SCAN+U relaxation, 3 runs (spin-polarised, 2 steps): from 38 s (9 atoms, 5×5×5 k-mesh) to 4.6 min (18 atoms, 96 k-points) on 16 vCPUs (Intel Xeon), summing to 6.5 min.", "r²SCAN+U single point with band energies, 2 runs (9 atoms, 192 k-points, spin-polarised): 54 s (bands at 9 k-points) and 73 s (bands at 40 k-points) on 16 vCPUs (Intel Xeon).", "r²SCAN+U single point with band energies (9 atoms, 3×3×3 k-mesh, bands at 14 k-points, spin-polarised): 86 s on 4 vCPUs (Intel Xeon).", "r²SCAN+U+SOC single point with band energies (9 atoms, 3×3×3 k-mesh, bands at 14 k-points): 85 s on 16 vCPUs (Intel Xeon).", "Together these used 3.5 vCPU-hours."]}}